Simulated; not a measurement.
{"formula": "MnRhZn", "space_group": "Cm", "property": "magnetic moments under pressure", "method": {"name": "r²SCAN, from cells of slightly less and more volume with the shape and atoms relaxed, at 0 K", "program": "dft", "known_error": "In our tests of r²SCAN on three strongly magnetic metals, the net moment's fall with pressure was within 12% of the measured one in two of them, but three times too small in YFe₂, and in 29 crystals whose d ln m/d ln V was 1 or more, another meta-GGA found no magnetic order in half, and typically differed by a factor of two in the rest."}, "notes": ["r²SCAN can give V, Cr or Mn moments that are too large, or that the real metal lacks, and may then make it far too soft. In one test, on ten metals in which a third or more of the atoms were of those elements and had at least 1 μB, three bulk moduli were 24 to 43% below the measured ones, and the rest within 18%.", "The remaining notes are on the crystal's structure and ground state.", "The crystal's structure is within 0.1 Å of space group Imm2.", "r²SCAN can give a metal moments that are too large, or that the real one lacks, and can choose the wrong order.", "r²SCAN's large moments on Mn made several metals' volumes over 5% too large in our tests."], "caution": "The crystal's structure or ground state is in some doubt; see the notes after the results.", "structure": {"cell": {"a": 8.547, "b": 3.568, "c": 2.858, "beta": 108.78}, "sites": [["Mn", "2a", 0, 0, 0], ["Rh", "2a", 0.3398, 0, 0.329], ["Zn", "2a", 0.6751, 0, 0.6686]], "relaxed_in": "r²SCAN", "starting_structure": "a calculated one from the Alexandria database"}, "values": {"log_moment_slope_with_log_volume": 0.55, "hydrostatic_bulk_modulus_GPa": 148}, "ground_state": {"method": "r²SCAN", "program": "dft", "energy_above_hull_meV_per_atom": 0, "magnetic_order": "antiferromagnetic"}, "notes_on_the_results": {"notes": ["With 2% less and more volume (steps of 0.02 in ln V), and the shape and atoms relaxed, in the same magnetic order, the pressure changes by +3.10 and −2.82 GPa, which is a bulk modulus of 148 GPa. Each 1% of volume changes a by 0.33%, b by 0.27% and c by 0.40%, and the angles too.", "The integral of the spin density's size, which is 1.44 μB per atom, changes by −1.12% when squeezed and by +1.07% when stretched, so d ln m/d ln V is 0.55.", "The remaining notes are on the crystal's structure and ground state.", "The crystal's relaxation began in space group I4mm with 3 atoms in the primitive cell, and didn't keep that symmetry.", "Against the structure on which the magnetic orders were first compared, the lowest one's relaxation strains the crystal by up to 12.4%."]}, "run_times": {"this_property": ["r²SCAN relaxation in a fixed cell, 9 runs (6 atoms, 1,323 k-points, spin-polarised): from 23 s (1 step) to 40 s (2 steps) on 16 vCPUs, summing to 4.7 min."]}}